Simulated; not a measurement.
{"formula": "CuGa2AsTe2", "space_group": "I-4m2", "property": "point defect", "of": {"defect": "Cu vacancy"}, "method": {"name": "DD-RSH-CAM supercell at one k-point, with the atoms held where r²SCAN+rVV10 left them after a search in PBEsol, and corrected for its size", "program": "VASP 6.6.1, with our DFT code for the band gap and the permittivities, and pydefect 0.10.1 for the correction", "known_error": "This sort of defect wasn't checked systematically, but donors' levels deeper than 0.1 eV were 0.4 eV from measured ones on average, and anion vacancies' 0.2 eV."}, "notes": ["Those differ slightly, which adds to the error of any difference between the runs, and can by itself fail a check.", "A shallow level's depth isn't the hybrid's own, since the model takes its mass and permittivity from the study in r²SCAN.", "The remaining notes are on the crystal's structure and ground state.", "The ground state's two gaps alone don't show whether spin–orbit coupling has inverted the bands.", "r²SCAN+rVV10 puts Cu's and Ag's filled d levels too high, so such a compound's gap is typically 0.6 to 1.1 eV too narrow, and can close.", "With spin–orbit coupling a gap in r²SCAN+rVV10 is usually too narrow, unless the bands are inverted, so it needn't be nearer the real one than the gap without."], "caution": "Some of these results are doubtful; see the notes after them.", "structure": {"cell": {"a": 4.141, "c": 17.755}, "sites": [["Cu", "2a", 0, 0, 0], ["Ga", "4e", 0, 0, 0.3266], ["As", "2c", 0, 0.5, 0.25], ["Te", "4f", 0, 0.5, 0.582]], "relaxed_in": "r²SCAN+rVV10", "starting_structure": "a calculated one, made by putting other elements into a structure from the Materials Project or the Crystallography Open Database and relaxing it with the learned potential PET-OMat"}, "values": {"host_band_gap_eV": 1.17, "stable_charges": [0, -1], "transition_levels": [{"charges": "0/-1", "above_valence_band_eV": 0.03, "below_conduction_band_eV": 1.14, "kind": "shallow acceptor"}]}, "ground_state": {"method": "r²SCAN+rVV10", "program": "our DFT code", "energy_above_hull_meV_per_atom": 17, "magnetic_order": "none"}, "notes_on_the_results": {"notes": ["Charges from +1 to −1 were calculated, in a supercell of 54 atoms whose images lie 12.4 Å apart. There, at one mean-value k-point, away from Γ, VASP relaxed six defect structures with PBEsol, and then, with r²SCAN+rVV10, the best at each charge that the defect held. A relaxation stops, often at its first step in the second functional, once it is predicted to gain under 4 meV more in the first or 8 meV in the second, and that gain is counted. One that runs out of steps may have up to 50 meV left. The size correction (after Kumagai and Oba) uses a static permittivity of 12.3 to 12.5 by axis, from our DFT code's perturbation theory with r²SCAN. That functional gives this crystal a direct gap of only 0.42 eV, so the permittivity is a rough one, from a coarse k-mesh that avoids the points of high symmetry.", "VASP then ran DD-RSH-CAM on two of the defect's structures and on the perfect cell, with the atoms held. Those are the states that were stable in r²SCAN or might become so, and the hybrid hasn't tested any other charge. The valence-band top is the perfect cell's highest level, moved by r²SCAN's step from its k-point to the true top, and the gap of 1.2 eV is DD-RSH-CAM's by our DFT code. These values leave out spin–orbit coupling, which narrows the ground state's gap by 0.15 eV. DD-RSH-CAM's share of exact exchange falls from 100% at short range to 8% at long range, which is the inverse of the crystal's electronic permittivity, and is half way between at 0.4 Å. In our tests DD-RSH-CAM gives Cu₂O its measured gap, but makes those of CuCl, CuBr and CuI 0.5 to 0.8 eV too wide.", "As the Fermi level rises through the gap, the defect's charge goes from 0 to −1. (0/−1) is shallow: no deeper state of its hole was found, and a hydrogen-like model with a calculated band mass of 0.39 free-electron masses binds it by roughly 0.034 eV. No positive state was found to be stable in the gap.", "Counting from the valence-band top, the study from r²SCAN+rVV10's energies, in HSE06's gap of 0.9 eV, has (0/−1) shallow, about 0.034 eV from the valence-band top by a hydrogen-like model.", "At a charge of −1, its 4 nearest Te (at first 2.53 Å away) move about 0.1 Å inwards.", "In DD-RSH-CAM some of the charge is in a band at a charge of 0, so that state is left out.", "These further numbers aren't settled. A state at a charge of 0 isn't counted, since some of the charge is in a band. If it is counted, then by DD-RSH-CAM's own states, at 0 and −1, (0/−1) lies 0.17 eV above the valence-band top. The energy of so spread a hole depends on the cell. At its one k-point, the perfect crystal's highest filled level lies 0.18 eV below the valence-band top, and the hole gains up to 0.14 eV by exchange with itself."]}, "run_times": {"this_property": ["Our DFT code, r²SCAN DFPT permittivity and Born charges with their ground state (6 atoms, 243 k-points, 3,087-point k-mesh for the density and further k-points of its own for the field's response): 34 s on 16 vCPUs (AMD EPYC).", "Our DFT code, RPA@r²SCAN dielectric matrix at one q-point with its ground state (6 atoms, 9 k-points, 635 empty bands, 150 eV screening cutoff): 14 s on 16 vCPUs (AMD EPYC).", "Our DFT code, DD-RSH-CAM single point (6 atoms, 147 k-points): 67 s on 16 vCPUs (AMD EPYC).", "Our DFT code, DD-RSH-CAM's screened stand-in single point with band energies (6 atoms, 147 k-points, bands at 4 k-points): 2.1 min on 16 vCPUs (AMD EPYC).", "Our DFT code, r²SCAN single point, 2 runs (6 atoms): 8 s (64 k-points) and 9 s (243 k-points) on 4 vCPUs (AMD EPYC).", "Our DFT code, r²SCAN single point with band energies, 3 runs (6 atoms): from 9 s (147 k-points, bands at 4 k-points) to 16 s (144 k-points, bands at 87 k-points) on 4 vCPUs (AMD EPYC), summing to 38 s.", "Our DFT code, HSE06 single point with band energies (6 atoms, 147 k-points, bands at 4 k-points): 87 s on 16 vCPUs (AMD EPYC).", "Our DFT code, HSE06 single point (6 atoms, 147 k-points): 37 s on 16 vCPUs (AMD EPYC).", "Our DFT code, r²SCAN DFPT permittivity and Born charges with their ground state (6 atoms, 64 k-points): 4.2 min on 4 vCPUs (AMD EPYC).", "Our DFT code, r²SCAN DFPT Γ-point phonons with their ground state (6 atoms, 64 k-points): 18 min on 4 vCPUs (AMD EPYC).", "pydefect, finite-size charge corrections, 6 runs: 2 s each on 4 vCPUs, summing to 12 s.", "Its runs, timed or not, include those on the perfect crystal, and the semilocal search for the defect's structures."]}}